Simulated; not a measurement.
{"formula": "AlN", "space_group": "F-43m", "property": "elastic stiffness", "method": {"name": "r²SCAN, from the stresses under strains of about 1% with the atoms relaxed, at 0 K", "program": "dft", "known_error": "In our tests of r²SCAN on semiconductors and insulators without moments, the bulk modulus was typically 6% from the measured one (167 crystals), and the shear modulus 4%, mostly too high (57)."}, "notes": ["The constants are the independent ones, in Voigt's notation.", "The first three moduli are a polycrystal's, as Hill's means of Reuss's and Voigt's bounds, and they give the sound speeds and the Debye temperature. The hydrostatic bulk modulus is a single crystal's, in the limit of zero pressure. The minimum conductivity is Cahill's estimate of what vibrations alone would carry in the same solid fully disordered, at high temperature, and isn't the crystal's.", "An elastically stable crystal can still have unstable vibrations.", "The remaining notes are on the crystal's structure and ground state.", "The gap in r²SCAN is typically 20 to 30% too narrow, by our tests."], "caution": "The crystal's structure or ground state is in some doubt; see the notes after the results.", "structure": {"cell": {"a": 4.37}, "sites": [["Al", "4a", 0, 0, 0], ["N", "4c", 0.25, 0.25, 0.25]], "relaxed_in": "r²SCAN", "starting_structure": "a calculated one from the Materials Cloud three-dimensional crystals database, as copied in the data set Massive Atomic Diversity"}, "values": {"bulk_modulus_GPa": 210, "shear_modulus_GPa": 132, "young_modulus_GPa": 328, "poisson_ratio": 0.24, "elastically_stable": true, "elastic_constants_GPa": {"C11": 308, "C12": 162, "C44": 196}, "density_g_per_cm3": 3.26, "hydrostatic_bulk_modulus_GPa": 210, "bulk_modulus_bounds_GPa": [210, 210], "shear_modulus_bounds_GPa": [117, 147], "universal_anisotropy_index": 1.3, "bulk_over_shear_modulus": 1.59, "young_moduli_along_x_y_z_GPa": [196, 196, 196], "linear_compressibilities_along_x_y_z_per_TPa": [1.59, 1.59, 1.59], "longitudinal_sound_speed_km_per_s": 10.9, "transverse_sound_speed_km_per_s": 6.36, "mean_sound_speed_km_per_s": 7.06, "debye_temperature_K": 962, "minimum_lattice_thermal_conductivity_W_per_m_K": 2.8}, "measured": ["Measured on AlN (P63mc): Debye temperature 950 K.", "Measured on AlN (wurtzite, P63mc): Debye temperature 962 K (for T < 300 K).", "Measured on AlN (P63mc): Debye temperature 966 K (single crystal, from elastic constants, average of measured single-crystal elastic constants).", "Measured on AlN (P63mc): Poisson's ratio 0.25 (ceramic, 298 K).", "Measured on AlN (P63mc): Poisson's ratio 0.25 (ceramic, hot-pressed).", "Measured on AlN (P63mc): Poisson's ratio 0.237 (ceramic).", "Measured on AlN (hexagonal, P63mc): Young's modulus 350 GPa (ceramic, approximate).", "Measured on AlN (P63mc): Young's modulus 345 GPa (298 K).", "Measured on AlN (P63mc): Young's modulus 350 GPa (typical value).", "Measured on AlN (wurtzite, P63mc): bulk modulus 207.9 GPa.", "Measured on AlN (wurtzite, P63mc): bulk modulus 208 GPa.", "Measured on AlN (wurtzite, P63mc): bulk modulus 220 GPa.", "Measured on AlN (point group 6mm, P63mc): density 3.26 g/cm³.", "Measured on AlN (phase not stated): density 3.26 g/cm³ (298 K, hexagonal).", "Measured on AlN (wurtzite, P63mc): density 3.25 g/cm³ (300 K).", "Measured on AlN (P63mc): longitudinal speed of sound 10.92 km/s (single crystal, average of measured single-crystal elastic constants).", "Measured on AlN (P63mc): longitudinal speed of sound 10.45 km/s (ceramic, sintered, 1-2% porosity, typical value).", "Measured on AlN (wurtzite, P63mc): longitudinal speed of sound 10127 m/s.", "Measured on AlN (P63mc): mean speed of sound 7.092 km/s (single crystal, average of measured single-crystal elastic constants).", "Measured on AlN (P63mc): shear modulus 127 GPa (ceramic).", "Measured on AlN (P63mc): shear modulus 130.8 GPa.", "Measured on AlN (P63mc): shear modulus 131 GPa (ceramic, average over several tests, plate impact tests).", "Measured on AlN (P63mc): transverse speed of sound 6.396 km/s (single crystal, average of measured single-crystal elastic constants).", "Measured on AlN (P63mc): transverse speed of sound 6.27 km/s (ceramic, density 3.23 g/cm3).", "Measured on AlN (P63mc): transverse speed of sound 6.27 km/s (typical polycrystalline ceramic, density 3.23 g/cm3)."], "ground_state": {"method": "r²SCAN", "program": "dft", "energy_above_hull_meV_per_atom": 24, "magnetic_order": "none"}, "notes_on_the_results": {"notes": ["The remaining notes are on the crystal's structure and ground state.", "The crystal lies 24 meV per atom above another structure of this formula, a measured one (COD 9008860) in space group P6_3mc."]}, "run_times": {"this_property": ["r²SCAN relaxation in a fixed cell for the elastic constants, 2 runs (2 atoms, 10×10×10 k-mesh, 3 steps): 6 s each on 4 vCPUs (Intel Xeon)."]}}